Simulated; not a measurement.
{"formula": "Ca3LaZn4", "space_group": "P4/mmm", "property": "optical response and colour of a metal", "method": {"name": "r²SCAN", "program": "dft", "known_error": "In our tests on 21 metals, its reflectance near 633 nm missed the measured one by 4 percentage points in the median, but by 19 to 28 in copper, TiN and AuAl₂, and in an earlier test by 38 in VN."}, "notes": ["The spectrum is that of independent particles, without local fields or spin–orbit coupling. The free electrons' damping isn't calculated, but taken as 0.1 eV. The transitions between bands are smeared by 0.1 eV, and their lifetimes, which would smooth peaks and dips, are left out.", "A reflectance is a flat surface's at normal incidence, and the colour is that of its mirror reflection in daylight. They and ε are means over polarisations. The film is free-standing and has that mean ε, and the sunlight is AM1.5G. The sphere is far smaller than the wavelength, and a value for a range is a mean over photon energy. The dip is the lowest clear local minimum from 390 to 750 nm, and its place is only rough.", "These are the figures of the magnetic order that is given, and can change much with that order. The plasma energy and colour can be far off if the moments are false. r²SCAN misplaces the f levels of La, so the transitions from or to them are unreliable.", "The lowest plasmon is taken as the first energy at which ε₁ rises through zero with an ε₂ under 2, or under 5 if that zero is sharp. The strongest peak of energy loss can lie far higher. Over 8 eV ε₁ often grazes zero, so the plasmon can be many eV wide, and another zero could have counted. Its energy hasn't been tested against measurement."], "caution": "The crystal's structure or ground state is in some doubt; see the notes after the results.", "structure": {"cell": {"a": 3.681, "c": 14.751}, "sites": [["Ca", "1a", 0, 0, 0], ["Ca", "2g", 0, 0, 0.2455], ["La", "1b", 0, 0, 0.5], ["Zn", "2h", 0.5, 0.5, 0.1221], ["Zn", "2h", 0.5, 0.5, 0.369]], "relaxed_in": "r²SCAN", "starting_structure": "a guess, made by putting other elements into a known structure and scaling its cell"}, "values": {"unscreened_plasma_energy_of_free_electrons_eV": 4.23, "least_unscreened_plasma_energy_over_polarisations_eV": 3.17, "polarisation_of_plasmon_and_onset": "across c", "lowest_plasmon_eV": 11.54, "interband_onset_eV": null, "reflectance_percent": {"450 nm": 57, "550 nm": 59, "633 nm": 57, "650 nm": 59}, "permittivity_at_633_nm": {"ε1": -5.8, "ε2": 12}, "dip_in_reflectance": {"wavelength_nm": 610, "reflectance_percent": 56}, "interband_ε2": {"0.5 eV": 97, "0.75 eV": 55, "1 eV": 24, "1.25 eV": 15, "1.5 eV": 15, "2 eV": 12, "3 eV": 5.7, "5 eV": 4.0}, "plasmonic_quality_−ε1/ε2_at_633_nm": 0.49, "colour_CIELAB": {"L*": 81, "a*": -3, "b*": 1, "C*": 3}, "sunlight_absorbed_by_an_opaque_piece_percent": 33, "daylight_through_a_10_nm_film_percent": 34, "width_of_hyperbolic_range_eV": 0.0, "absorption_of_a_small_sphere_in_water_um2_per_um3": {"400 to 700 nm": 29, "700 to 1350 nm": 6.0}, "mean_interband_ε2_from_800_to_2500_nm": 36}, "ground_state": {"method": "r²SCAN", "program": "dft", "energy_above_hull_meV_per_atom": 31, "magnetic_order": "ferromagnetic", "kind_of_order_is_decided_in_this_method": false}, "notes_on_the_results": {"notes": ["The free electrons' plasma energy is 4.23 eV (4.7 across c and 3.2 along c). The plasmon is given for light polarised across c, where the crystal conducts best. With the transitions between bands, the lowest plasmon lies at 11.54 eV, where that polarisation's ε₁ rises through zero and ε₂, with the free electrons' part, is 0.28.", "Up to 8 eV, the mean ε₂ of the transitions between bands has a local peak of 6.8 at 4.0 eV. For light polarised across c, the ε₂ of the transitions between bands is already over 1 at 0.3 eV, the lowest energy that is looked at, so no onset is given. A clear window, in which it stays under 1 just above the plasmon, is looked for only where the plasmon lies under 5 eV.", "At 633 nm, depending on the polarisation, it reflects 58% across c and 55% along c, a contrast of 4 points by the unrounded values.", "The absorption of a small sphere of it in water has no strong, clear peak between 0.5 and 5 eV, but rises to 128 μm² per μm³ by 5 eV. The sphere's plasmon needs ε₁ near −3.5 and a small ε₂.", "The remaining notes are on the crystal's structure and ground state.", "Another structure of this formula, one from Alexandria in space group P4/mmm too but with its atoms arranged differently, lies 17 meV per atom below the crystal.", "The magnetic order is undecided, since a rougher run with opposed spins, which are slight within the atomic spheres, ended near or below parallel spins and wasn't followed up. DFT often gives a metal weak moments that the real one lacks, so this one's may not be real."]}, "run_times": {"this_property": ["r²SCAN single point with independent-particle optics (8 atoms, 484 k-points, 242-point k-mesh for the optics, 132 bands, k·p interpolation between the k-points, spin-polarised): 3.9 min on 4 vCPUs (Intel Xeon)."]}}